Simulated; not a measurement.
{"formula": "SnSe", "space_group": "Pnma", "property": "barrier to an ion's migration", "of": {"ion": "Se", "charge": -2, "mechanism": "vacancy", "path": "the easiest"}, "method": {"name": "HSE06 in a supercell, on paths from nudged elastic bands in the learned potential PET-MAD", "program": "The DFT code, with UPET 0.3.1 and ASE 3.30 for the paths", "known_error": "In our tests on 21 barriers of charged defects in insulators, nearly all of them vacancies, HSE06 missed the measured one by 0.16 eV on average and was too low in 17, where r²SCAN missed by 0.13 eV."}, "notes": ["The barrier is the least energy, above the lowest form of one isolated vacancy, at which the hops that were found join into an endless path. The energy to make the vacancy, its binding to other defects, and zero-point motion are left out.", "The potential's own values and the size corrections come from structures that the learned potential PET-MAD relaxed and DFT didn't. The potential was trained on r²SCAN, and has no notion of charge.", "Each energy has its own size correction, for the strain between the defect and its periodic copies, which the potential finds in a cell of 320 atoms. By a sum over point charges, the charge's interaction with its copies makes the barrier too high by about 0.5 eV divided by the static permittivity, which wasn't calculated.", "HSE06 samples the supercell's whole zone with one special k-point.", "The search follows a limited number of forms and hops, and can miss a lower path.", "Fixed settings of the search for hops, unless a run says otherwise: BFGS relaxes the defect's forms to 0.015 eV/Å or for 150 steps, whichever comes first. A band starts with 5 to 9 images between its ends, and has springs of 1 eV/Å² and the improved tangent. FIRE moves it to 0.3 eV/Å or for 25 steps, and then, with its top image climbing and looser limits for the others, to 0.04 eV/Å or for 80 steps. A band that passes a resting place is split there. A top image that hasn't settled is then moved on its own, by BFGS. A hop is given up if its ends relax to other places, if over 0.12 eV/Å is left on its top image, or if an atom jumps over 2.2 Å between images. In a larger cell BFGS relaxes each form and saddle to 0.01 eV/Å or for 110 steps, with a saddle kept from moving along its band. Any band still running 120 minutes into the search is stopped, and so is any relaxation at 180 minutes.", "Fixed settings of DFT's correction of a hop: it takes up to 10 quasi-Newton steps, which start from the potential's force constants and move no atom over 0.2 Å. They end once the next is predicted to change the energy by under 0.02 eV, or 0.06 after the last that is allowed, and that change is added. A saddle whose first forces reach 0.15 eV/Å (rms) is also tested by a step off it, if any step is left. HSE06 takes its own such steps after the semilocal functional's, from that one's geometry and force constants wherever it has settled the cell.", "The values leave out spin–orbit coupling."], "caution": "Some of these results are doubtful; see the notes after them.", "values": {"barrier_eV": 0.66, "path_crosses_the_crystal": "in the bc plane", "hops_calculated_in_DFT": [{"between": "two Se sites", "length_Å": 3.9, "saddle_above_the_lowest_form_eV": 0.66}], "neighbours_of_the_moving_ion": {"at_the_limiting_saddle": "3 Sn at 2.70 to 2.90 Å and 4 Se at 3.51 to 3.89 Å", "nearest_other_atom_there": "Sn at 3.52 Å", "nearest_Sn_there_had_they_not_moved": "2.13 to 3.27 Å", "nearest_Sn_when_it_is_on_its_lattice_site": "3 at 2.77 Å"}, "size_correction_in_the_barrier_eV": 0.01, "by_the_learned_potential_alone": {"barrier_eV": 0.62, "energies_along_the_limiting_hop_without_size_correction_eV": [0.0, 0.23, 0.45, 0.61, 0.36, 0.24, 0.29, 0.24, 0.16, 0.0], "limiting_hop_bows_by_Å": 0.3}}, "structure": {"cell": {"a": 11.528, "b": 4.121, "c": 4.577}, "sites": [["Sn", "4c", 0.1179, 0.25, 0.1162], ["Se", "4c", 0.3536, 0.25, 0.0145]], "relaxed_in": "r²SCAN+rVV10", "starting_structure": "a calculated one from the Materials Project"}, "ground_state": {"method": "r²SCAN+rVV10", "program": "dft", "energy_above_hull_meV_per_atom": 0, "magnetic_order": "none"}, "notes_on_the_results": {"notes": ["The supercell has 64 atoms and repeats every 12.3 Å, with the crystal's lattice held. The vacancy is made by removing Se²⁻, against a uniform background charge, so no polaron goes with it. The lattice is r²SCAN+rVV10's, and HSE06's own could give another barrier. Nothing is added to HSE06 for the dispersion forces that the ground state's method has. The potential has no notion of charge, so its own energies may be those of another charge.", "The path passes a resting place that DFT didn't calculate, and that the potential, on a structure that it alone relaxed, puts within 0.24 eV of the lowest form. If DFT had it lower than that form, the barrier would be higher by the difference.", "In the potential, and before any correction for the cell's size, the limiting hop has a resting place on the way, 0.37 eV below the saddle.", "For comparison, r²SCAN+rVV10 by the DFT code puts the limiting saddle 0.67 eV above the same form of the vacancy, with the same correction for the cell's size, where HSE06 has 0.66.", "On the vacancy and the saddle as r²SCAN+rVV10 had relaxed them, HSE06 found forces of 0.04 and 0.04 eV/Å (rms), so small that the gain from relaxing was only estimated.", "HSE06's barrier was sought only for the easiest path. In the semilocal functional, the easiest path takes 0.67 eV, and joining hops into one network in all three directions takes 1.17 eV without a size correction, by a calculation that rests partly on structures which only the potential relaxed.", "To the potential this lattice is squeezed, with a mean pressure of 0.8 GPa, which can shift its own values.", "In the supercell the potential has 0.61 eV for the saddle that limits its own easiest path, and on the same structures, with no atom moved, a second potential, PET-OMat, has 0.59 eV.", "The remaining notes are on the crystal's structure and ground state.", "At its size, the gap in r²SCAN+rVV10 is typically 20 to 40% too narrow, by our tests, and can be under half the real one."]}, "run_times": {"this_property": ["HSE06 single point, 3 runs: from 19 s (8 atoms, 24 k-points) to 99 s (63 atoms, 1 k-point, charged cell) on 16 vCPUs, summing to 3.0 min.", "r²SCAN+rVV10 single point, 5 runs: from 8 s (8 atoms, 24 k-points) to 68 s (63 atoms, 1 k-point, charged cell) on 4 vCPUs (Intel Xeon), summing to 4.3 min.", "The learned potential PET-MAD, relaxations and nudged elastic bands for a vacancy's hops (63 atoms, at least 4 paths, minima and saddles relaxed again with 319 atoms): 1.9 min on 16 vCPUs (Intel Xeon).", "The learned potential PET-MAD, finite-difference Hessian to precondition DFT's steps, 2 runs (63 atoms): 33 to 34 s each on 4 vCPUs (AMD EPYC).", "Together these used 1.7 vCPU-hours."]}}